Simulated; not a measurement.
{"formula": "LiHgBr3", "space_group": "Cmc2_1", "property": "Bader charges", "method": {"name": "r²SCAN+rVV10, with Bader's analysis of the density", "program": "our DFT code", "known_error": "In our tests on over 100 crystals, our DFT code's and VASP's mean charges of an element differed by 0.01 e in the median, and by about 0.3 e at most, in perchlorates, where our DFT code's match a calculation with all the electrons."}, "notes": ["Sites are numbered by element in the order of the structure's list, and are given only where an element's atoms differ by 0.05 e or more.", "A Bader charge is not an oxidation state: in a salt it's usually smaller, and in an alloy it also counts how the atoms share the space.", "Our own script averages the atoms' charges, and gives any maximum of the density on a bond between two like atoms of a non-metal or metalloid to those atoms.", "The values leave out spin–orbit coupling.", "The remaining notes are on the crystal's structure and ground state.", "The gap of a halide in r²SCAN+rVV10 is typically 25 to 35% too narrow, by our tests."], "structure": {"cell": {"a": 4.119, "b": 19.679, "c": 6.73}, "sites": [["Li", "4a", 0, 0.165, 0], ["Hg", "4a", 0, 0.37, 0.0323], ["Br", "4a", 0, 0.0657, 0.7218], ["Br", "4a", 0, 0.264, 0.2728], ["Br", "4a", 0, 0.4009, 0.6674]], "relaxed_in": "r²SCAN+rVV10", "starting_structure": "a calculated one from the Alexandria database"}, "values": {"mean_charges_e": {"Li": 0.91, "Hg": 0.7, "Br": -0.54}, "charges_of_unlike_sites_e": {"Br1": -0.48, "Br2": -0.62, "Br3": -0.51}, "mean_basin_volumes_Å3": {"Li": 4.0, "Hg": 24.2, "Br": 36.1}}, "ground_state": {"method": "r²SCAN+rVV10", "program": "our DFT code", "energy_above_hull_meV_per_atom": 27, "magnetic_order": "none"}, "run_times": {"this_property": ["Our DFT code, r²SCAN+rVV10 single point with Bader charges (10 atoms, 162 k-points): 46 s on 4 vCPUs (Intel Xeon)."]}}